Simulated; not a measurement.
{"material": "perovskite SrTiO₃ with 1 Ba for Sr in 4 formula units, as a (001) film at +3% biaxial strain", "wanted": "its permittivity, soft modes and gap, as a capacitor's dielectric", "series": ["perovskite SrTiO₃ with n times 1 Ba for Sr, with its cations in a quasi-random order, as a (001) film at +3% biaxial strain: the share changes", "perovskite SrTiO₃ with 1 Ba for Sr in 4 formula units, as a (001) film under biaxial strain: the strain changes", "perovskite SrTiO₃ with n times 1 Ba for Sr, in the lowest arrangement found, as a (001) film at +3% biaxial strain: the share changes"], "method": "Plane-wave PAW DFT in VASP 6.6.1 (a patched build, r10), at 0 K and without spin, in a neutral periodic cell, Sr₃BaTi₄O₁₂. It has a cutoff of 600 eV, mostly the GW potentials, a correction for Pulay stress, and 16 k-points, moved a quarter of a step off Γ. The learned potential PET-MAD searched for distortions from 33 shaken starts, and PBEsol relaxed its lowest 2 minima and went on from the lowest. Each functional relaxed the atoms and the lattice itself, and went on downhill wherever a vibration at Γ was unstable, alone or with a strain, whose stiffness was taken from the learned potential. So only distortions with this cell's period were tried. The film is a bulk cell with no surfaces, which can stretch and shear out of its plane. Its strain is counted from the stress-free cell's lattice in the same functional, made cubic at its own volume, and is positive in tension. Force constants are by central differences: along all 57 directions in PBEsol, and along the soft and polar ones (13 in r²SCAN+rVV10 and 12 in the LDA) in the others, with PBEsol's between the rest. Optical permittivities and Born charges are by perturbation theory, which VASP doesn't have for meta-GGAs. So each permittivity that is labelled r²SCAN+rVV10 has that functional's structure and forces, but PBEsol's optical part and Born charges on that structure. For fields of 1 MV/cm, the atoms are relaxed at fixed strain under the field's forces on their zero-field Born charges, with the symmetry that the field leaves. Gaps are on a finer mesh through Γ. A hybrid's is for the r²SCAN+rVV10 structure, as PBEsol's gap there plus the hybrid's change from it on a coarse mesh. The dielectric-dependent hybrid is PBE0 with its share of exact exchange set to 1 over PBEsol's mean optical permittivity there.", "definitions": "Permittivities are relative and at fixed strain, for one domain with classical ions at 0 K, and have no part from moving walls, hopping defects or carriers. a, b and c are the conventional axes of the ideal perovskite structure, as this cell deforms them. Where it shears them, values along a, b and c are along the three perpendicular directions that lie nearest to them. A mean is a third of the trace. A numerical range is for every force constant being 0.1 eV/Å² stiffer or softer, and a permittivity is given as over a value where a direction that carries a dipole is too flat to resolve. The permittivity between two fields is the change in electric displacement over the change in field, each applied to the relaxed cell. An axis's soft mode is the lowest transverse vibration that gives at least a tenth of the ions' permittivity along it, or else the one that gives most. Where several give about a tenth, a slight change in the forces can change which that is. Even with no strain, a film's plane can split equal vibrations, and so their share. A negative frequency is an imaginary one. A polar distortion is one that allows a polarisation which the ions on their ideal sites wouldn't, and may be only a dopant's off-centring. Shifts are from the nearest ideal sites, less the anions' mean shift. Their polarisation has no part from the electrons, and includes that of the atoms that move around a dopant or vacancy, which isn't ferroelectricity. Space groups hold within 0.012 Å, and coordinations are Hoppe's effective ones. A cell's framework is the bonds of the cations on Ti's sites, up to 1.3 times each one's mean length. The cell counts as its phase while it keeps most of the ideal framework's bonds, gains few others, and keeps roughly its shape, so it may be tilted, distorted, or rebuilt around a dopant.", "known_errors": ["Against measurements, where the first method is judged by marks that were set beforehand. In these checks alone, a cell with any polar distortion counts as having a 1/ε of 0, since none of the measured crystals is ferroelectric.", "1/ε of titanates and KTaO₃ at room temperature, in r²SCAN+rVV10, PBEsol and the LDA: 5 values are off by a mean 46%, 61% and 32%, or with signs −43%, −61% and −12% (mark 20%). That misses. Scored again afterwards, with each polar cell's own permittivity: 5 values are off by a mean 36%, 42% and 32%, or with signs −33%, −41% and −12%.", "1/ε of rutile, titanates and BaZrO₃ under 50 K, in r²SCAN+rVV10, PBEsol and the LDA: 6 values are off by a mean 32%, 49% and 31%, or with signs −27%, −49% and −2.7% (mark 20%). That misses.", "1/ε between undoped oxides or their axes, in r²SCAN+rVV10, PBEsol and the LDA: 20 changes are off by 23%, 24% and 26% of their mean size (mark 50%); the sign is right in 20, 20 and 20 of 20 (mark 80%). That passes. Scored again afterwards, with each polar cell's own permittivity: 20 changes are off by 24%, 26% and 26% of their mean size; the sign is right in 20, 19 and 20 of 20.", "1/ε with doping or alloying, in rutile, perovskites and MgO, where Al in rutile has only a sign, in r²SCAN+rVV10, PBEsol and the LDA: 7 changes are off by 132%, 122% and 136% of their mean size (mark 50%); the sign is right in 8, 5 and 7 of 10 (mark 80%). That misses. Scored again afterwards, with each polar cell's own permittivity: 7 changes are off by 62%, 72% and 63% of their mean size; the sign is right in 8, 6 and 7 of 10.", "Whether a crystal, alloy or strained film is ferroelectric when cold, in r²SCAN+rVV10, PBEsol and the LDA: it's right in 17, 15 and 17 of 19 (mark 80%). That passes.", "Anatase's soft mode under strain, with no measurement on strained rutile, in r²SCAN+rVV10, PBEsol and the LDA: 3 changes are off by 113%, 121% and 62% of their mean size (mark 50%); the sign is right in 3, 3 and 3 of 3 (mark 100%). That misses.", "SrTiO₃'s permittivity between ±1 MV/cm at room temperature, from a fit that is probably extrapolated, and which of two directions in rutile a field lowers more, in r²SCAN+rVV10, PBEsol and the LDA: 1 value is off by 39%, 54% and 17%, or with signs 39%, 54% and 17% (mark 30%); the sign is right in 1, 1 and 1 of 1 (mark 100%). That misses.", "Undoped oxides' soft modes at room temperature, in r²SCAN+rVV10, PBEsol and the LDA: 11 values are off by a mean 17%, 27% and 15%, or with signs −14%, −27% and −9% (mark 15%). That misses.", "Lattice constants from rutile to RuO₂, IrO₂ and SnO₂, in r²SCAN+rVV10, PBEsol and the LDA: 6 changes are off by 10%, 17% and 16% of their mean size (mark 20%); the sign is right in 6, 6 and 6 of 6 (mark 100%). That passes.", "Undoped oxides' lattice constants at room temperature, in r²SCAN+rVV10, PBEsol and the LDA: 12 values are off by a mean 0.2%, 0.3% and 1.2%, or with signs −0.2%, −0.3% and −1.2% (mark 0.5%). That passes.", "Undoped oxides' optical permittivity, which for the first method is PBEsol's on its structure, in r²SCAN+rVV10, PBEsol and the LDA: 7 values are off by a mean 15%, 16% and 15%, or with signs 15%, 16% and 15% (mark 10%). That misses.", "Undoped oxides' gaps, mostly optical ones, in HSE06, the dielectric-dependent hybrid, r²SCAN+rVV10, PBEsol and the LDA: 18 values are off by a mean 8%, 6%, 29%, 42% and 40%, or with signs −2.6%, 3.0%, −29%, −42% and −40% (mark 10%); 11 changes are off by 38%, 20%, 38%, 48% and 43% of their mean size (mark 50%); the sign is right in 10, 11, 10, 9 and 10 of 11 (mark 80%). That passes.", "Undoped SrTiO₃ is slightly ferroelectric here in r²SCAN+rVV10 and PBEsol, but not in the LDA, so a change that undoes this can raise its permittivity. The real crystal isn't polar even when cold, because of its ions' quantum motion, which is left out here.", "A ferroelectric cell's permittivity is that of one frozen domain. So a dopant or strain that makes it more polar can lower it here, and yet raise it at room temperature, by bringing the Curie point nearer. No such permittivity has a check against measurements.", "A finer k-mesh moved a soft mode's force constant by up to 0.1 eV/Å² in rutile, anatase and SrTiO₃, which is about 3% of a permittivity of 100, and 30% of one of 1,000. Equivalent axes can differ by as much. Four cases were repeated whole on finer meshes, which moved their gaps by under 1%.", "In the first 63 repeats in Quantum ESPRESSO, with other potentials, PBEsol's 1/ε differed by a median 3%. Soft crystals differed more: KTaO₃'s permittivity was about 330 here and 2,500 there, and BaO's 109 and 75.", "A doped cell is one arrangement, and not an average over them. So the arrangement, and the cell's shape, can decide the sign of a change, and of a trend with the share.", "The learned potential slightly favours polar forms. Of the first 135 cells that were searched again from another seed, two ended lower, by 1 and 4 meV per formula unit. "], "doubts": ["Some of these results are doubtful; see the notes after them."], "static_permittivity_normal_to_the_film": {"r²SCAN+rVV10": 65.6, "PBEsol": 68.1, "LDA": 61.1}, "static_permittivity_along_a_b_c": {"r²SCAN+rVV10": [41.8, 41.8, 65.6], "PBEsol": [44.3, 41.4, 68.1], "LDA": [49.0, 45.2, 61.1]}, "mean_static_permittivity": {"r²SCAN+rVV10": 49.7, "PBEsol": 51.2, "LDA": 51.8}, "principal_static_permittivities": {"r²SCAN+rVV10": [26.7, 56.9, 65.6], "PBEsol": [27.5, 58.2, 68.1], "LDA": [31.2, 61.1, 63.0]}, "optical_permittivity_along_a_b_c": {"PBEsol on the r²SCAN+rVV10 structure": [5.43, 5.43, 5.99], "PBEsol": [5.42, 5.43, 5.95], "LDA": [5.57, 5.57, 6.07]}, "normal to the film": {"static_permittivity's_numerical_range": {"r²SCAN+rVV10": [64.1, 67.3], "PBEsol": [66.1, 70.3], "LDA": [59.5, 62.8]}, "permittivity_between_fields_of_±1_MV_per_cm": {"r²SCAN+rVV10": 64.2, "PBEsol": 66.8, "LDA": 60.3}, "polarisation_gained_in_each_field_uC_per_cm2": {"r²SCAN+rVV10": [5.6, 5.6], "PBEsol": [5.82, 5.82], "LDA": [5.25, 5.25]}, "energy_stored_in_each_field_J_per_cm3": {"r²SCAN+rVV10": [2.76, 2.76], "PBEsol": [2.87, 2.87], "LDA": [2.6, 2.6]}}, "soft_mode_along_a_b_c_per_cm": {"r²SCAN+rVV10": [112, 112, 133], "PBEsol": [82, 109, 126], "LDA": [76, 141, 131]}, "its_share_of_the_ions'_permittivity": {"r²SCAN+rVV10": [0.21, 0.21, 0.13], "PBEsol": [0.16, 0.11, 0.14], "LDA": [0.15, 0.25, 0.12]}, "the_cell's_lowest_and_highest_optical_vibration_per_cm": {"PBEsol": [62, 798]}, "gap_eV": {"r²SCAN+rVV10": 2.67, "PBEsol": 2.34, "LDA": 2.26, "HSE06": 3.8, "dielectric-dependent hybrid": 3.89}, "dielectric-dependent_hybrid's_share_of_exact_exchange": 0.178, "space_group": {"r²SCAN+rVV10": "Pmm2, with a polar distortion", "PBEsol": "Pm, with a polar distortion", "LDA": "Pm, with a polar distortion"}, "a_b_c_A": {"r²SCAN+rVV10": [4.042, 4.042, 3.843], "PBEsol": [4.035, 4.035, 3.831], "LDA": [3.996, 3.996, 3.797]}, "angles_deg": {"r²SCAN+rVV10": [90.0, 90.0, 90.0], "PBEsol": [90.0, 90.0, 90.0], "LDA": [90.0, 90.0, 90.0]}, "volume_per_formula_unit_A3": {"r²SCAN+rVV10": 62.78, "PBEsol": 62.39, "LDA": 60.62}, "mean_polar_shift_of_Ti_along_a_b_c_A": {"r²SCAN+rVV10": [-0.153, 0.153, 0.0], "PBEsol": [-0.158, 0.158, 0.0], "LDA": [-0.141, 0.142, 0.0]}, "polarisation_of_the_ions'_shifts_by_formal_charges_uC_per_cm2": {"r²SCAN+rVV10": 30.9, "PBEsol": 32.6, "LDA": 30.1}, "mean_angle_at_the_anions_that_join_octahedra_deg": {"r²SCAN+rVV10": 170.6, "PBEsol": 169.2, "LDA": 169.5}, "as_a_film": {"normal_along_a_b_c": [0.0, 0.0, 1.0], "mean_stress_in_the_plane_GPa": {"r²SCAN+rVV10": 5.4, "PBEsol": 5.0, "LDA": 6.3}, "energy_over_the_stress-free_cell_meV_per_formula_unit": {"r²SCAN+rVV10": 66.7, "PBEsol": 61.0, "LDA": 77.7}}, "what_explains_them_in_r²SCAN+rVV10": {"by_element": {"Ba": {"mean_bond_A": 2.83, "shortest_bond_A": 2.753, "coordination": 11.8, "largest_shift_A": 0.13, "mean_PBEsol_born_charge_along_a_b_c_e": [2.79, 2.79, 2.68]}, "Sr": {"mean_bond_A": 2.779, "shortest_bond_A": 2.619, "coordination": 11.4, "largest_shift_A": 0.19, "mean_PBEsol_born_charge_along_a_b_c_e": [2.62, 2.62, 2.53]}, "Ti": {"mean_bond_A": 1.929, "shortest_bond_A": 1.853, "coordination": 5.0, "largest_shift_A": 0.22, "mean_PBEsol_born_charge_along_a_b_c_e": [5.66, 5.66, 6.95]}, "O": {"largest_shift_A": 0.06, "mean_PBEsol_born_charge_along_a_b_c_e": [-2.77, -2.77, -3.17]}}, "framework's_bonds": {"ideal": 24, "lost": 0, "new": 0}, "valence_edge": {"over_the_mean_potential_at_the_oxygen_cores_eV": 122.23, "elements'_shares": {"O": 0.99}}, "conduction_edge": {"over_the_mean_potential_at_the_oxygen_cores_eV": 124.9, "elements'_shares": {"Ti": 0.91, "O": 0.07}}}, "changes": {"from": "perovskite SrTiO₃ with 1 Ba for Sr in 4 formula units, as a (001) film at 0% biaxial strain", "1000 over the static permittivity normal to the film": {"r²SCAN+rVV10": 11.2, "PBEsol": 9.9, "LDA": 14.6, "methods_agree_on_the_sign": "yes"}, "1000 over the mean static permittivity": {"r²SCAN+rVV10": 15.5, "PBEsol": 14.2, "LDA": 17.1, "methods_agree_on_the_sign": "yes"}, "the permittivity between fields of ±1 MV/cm normal to the film": {"r²SCAN+rVV10": -188.8, "PBEsol": -200.2, "LDA": -175.7, "methods_agree_on_the_sign": "yes"}, "the gap, in eV": {"r²SCAN+rVV10": 0.27, "PBEsol": 0.31, "LDA": 0.36, "HSE06": 0.29, "dielectric-dependent hybrid": 0.44, "methods_agree_on_the_sign": "yes"}}, "wholly_in_r²SCAN+rVV10": {"method": "The same structure and force constants, with r²SCAN+rVV10's own optical permittivity and Born charges, from finite fields on a k-mesh of their own. In tests in PBEsol, such meshes made the optical permittivity 2 to 3% too low.", "static_permittivity_along_a_b_c": [40.7, 40.7, 62.7], "optical_permittivity_along_a_b_c": [4.93, 4.93, 5.34]}, "r²SCAN+rVV10_structure": {"cell_A": [[4.042, 4.042, 0.0], [4.042, -4.042, 0.0], [0.0, 0.0, -7.686]], "fractional_positions": {"Ba": "0.0000 0.9914 0.5000", "Sr": "0.0000 0.9815 0.0000; 0.5000 0.4797 0.5000; 0.5000 0.4807 0.0000", "Ti": "0.0000 0.4769 0.7526; 0.0000 0.4769 0.2474; 0.5000 0.9747 0.7523; 0.5000 0.9747 0.2477", "O": "0.0000 0.5099 0.5000; 0.0000 0.5234 0.0000; 0.2459 0.2637 0.7554; 0.5000 0.0207 0.5000; 0.2459 0.2637 0.2446; 0.5000 0.0178 0.0000; 0.2578 0.7592 0.7533; 0.2578 0.7592 0.2467; 0.7541 0.2637 0.7554; 0.7422 0.7592 0.7533; 0.7541 0.2637 0.2446; 0.7422 0.7592 0.2467"}}, "notes_on_the_results": {"doubts": ["The dopants have one of several orientations to the film, the same at every strain. In the stress-free cell, PBEsol's permittivity is 383 normal to this plane, and 145 to 383 over the planes that are equivalent without dopants or distortions.", "In r²SCAN+rVV10, PBEsol and the LDA the cell is polar, so its permittivity may be a frozen ferroelectric's, and far from that at room temperature.", "In r²SCAN+rVV10 a vibration is so flat that the space group, and the directions of any tilts or polarisation, aren't settled."]}, "run_times": ["a search with the learned potential PET-MAD, 2 runs (20 atoms): 78 to 108 s each on 16 vCPUs (AMD EPYC, Intel Xeon).", "PBEsol relaxation in VASP, 5 runs (20 atoms): 134 to 312 s each on 16 vCPUs (AMD EPYC).", "PBEsol forces on displaced atoms in VASP, 8 runs (20 atoms): 679 to 1,272 s each on 16 vCPUs (AMD EPYC, Intel Xeon).", "r²SCAN+rVV10 relaxation in VASP, 4 runs (20 atoms): 484 to 1,741 s each on 16 vCPUs (AMD EPYC, Intel Xeon).", "PBEsol permittivity and Born charges by perturbation theory in VASP, 3 runs (20 atoms): 678 to 1,253 s each on 16 vCPUs (AMD EPYC, Intel Xeon).", "r²SCAN+rVV10 forces on displaced atoms in VASP, 7 runs (20 atoms): 598 to 958 s each on 16 vCPUs (AMD EPYC, Intel Xeon).", "r²SCAN+rVV10 relaxation under constant forces in VASP (20 atoms): 648 s on 16 vCPUs (Intel Xeon).", "r²SCAN+rVV10 levels on a fine mesh in VASP (20 atoms): 273 s on 16 vCPUs (Intel Xeon).", "PBEsol relaxation under constant forces in VASP (20 atoms): 251 s on 16 vCPUs (AMD EPYC).", "PBEsol levels on a fine mesh in VASP, 3 runs (20 atoms): 130 to 202 s each on 16 vCPUs (AMD EPYC, Intel Xeon).", "LDA relaxation in VASP, 2 runs (20 atoms): 181 to 547 s each on 16 vCPUs (AMD EPYC, Intel Xeon).", "LDA forces on displaced atoms in VASP, 3 runs (20 atoms): 186 to 782 s each on 16 vCPUs (AMD EPYC, Intel Xeon).", "LDA permittivity and Born charges by perturbation theory in VASP (20 atoms): 675 s on 16 vCPUs (AMD EPYC).", "LDA relaxation under constant forces in VASP (20 atoms): 228 s on 16 vCPUs (AMD EPYC).", "LDA levels on a fine mesh in VASP (20 atoms): 161 s on 16 vCPUs (Intel Xeon).", "HSE06 single point in VASP, 2 runs (20 atoms): 299 to 311 s each on 32 vCPUs (Intel Xeon).", "dielectric-dependent hybrid single point in VASP (20 atoms): 224 s on 32 vCPUs (Intel Xeon).", "r²SCAN+rVV10 permittivity and Born charges in finite fields in VASP (20 atoms): 1,665 s on 32 vCPUs (AMD EPYC)."]}